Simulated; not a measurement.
{"formula": "Rb3Na2HgF9", "space_group": "P-3m1", "property": "electric field gradients and quadrupole couplings", "method": {"name": "r²SCAN", "program": "dft", "known_error": "These runs use the DFT code's usual PAW data, as the ground state did."}, "notes": ["The gradients are for atoms at rest. Vzz is the tensor's principal value of largest size. A coupling is the size of eQVzz/h, for the isotope's tabulated quadrupole moment Q (Stone, IAEA, INDC(NDS)-0833, 2021). A site's number counts its element's sites in the structure's order.", "Spin–orbit coupling is left out, which can move the gradients at and beside Hg. In our tests it moved some heavy elements' by next to nothing, and Bi's in Bi₂Se₃ by over half.", "We haven't compared a gradient at Hg with measurement, so the known error doesn't cover it.", "The gradients are those of the magnetic state, whose order, uneven filling of the orbitals or slight distortion can give a site a gradient or an asymmetry that the structure's symmetry forbids. Where it makes a site's atoms differ, the largest is given. An NQR line leaves out the hyperfine field of that order, which would split it.", "The remaining notes are on the crystal's structure and ground state.", "Without a U, r²SCAN can turn an insulating oxide or halide with moments into a metal.", "r²SCAN can give a metal moments that are too large, or that the real one lacks, and can choose the wrong order."], "caution": "Some of these results are doubtful; see the notes after them.", "structure": {"cell": {"a": 6.177, "c": 7.638}, "sites": [["Rb", "1a", 0, 0, 0], ["Rb", "2d", "1/3", "2/3", 0.2847], ["Na", "2d", "1/3", "2/3", 0.8381], ["Hg", "1b", 0, 0, 0.5], ["F", "3e", 0.5, 0, 0], ["F", "6i", 0.1596, 0.8404, 0.6591]], "relaxed_in": "r²SCAN", "starting_structure": "a calculated one from the Alexandria database"}, "values": {"sites": {"Rb1": {"Vzz_1e21_V_per_m2": 3.89, "asymmetry": 0.0, "isotope": "87Rb", "quadrupole_coupling_size_MHz": 12.6, "highest_NQR_line_MHz": 6.28}, "Rb2": {"Vzz_1e21_V_per_m2": -2.09, "asymmetry": 0.0, "isotope": "87Rb", "quadrupole_coupling_size_MHz": 6.73, "highest_NQR_line_MHz": 3.37}, "Na": {"Vzz_1e21_V_per_m2": 0.2, "asymmetry": 0.0, "isotope": "23Na", "quadrupole_coupling_size_MHz": 0.494, "highest_NQR_line_MHz": 0.247}, "Hg": {"Vzz_1e21_V_per_m2": -0.67, "asymmetry": 0.0, "Vzz_axis": "along c", "isotope": "201Hg", "quadrupole_coupling_size_MHz": 6.3, "highest_NQR_line_MHz": 3.15}, "F1": {"Vzz_1e21_V_per_m2": -1.1, "asymmetry": 0.49}, "F2": {"Vzz_1e21_V_per_m2": 18.7, "asymmetry": 0.0}}}, "ground_state": {"method": "r²SCAN", "program": "dft", "energy_above_hull_meV_per_atom": 22, "magnetic_order": "ferromagnetic"}, "notes_on_the_results": {"notes": ["At Rb1, Rb2, Na, F1 and F2, a coarser mesh of k-points may change the gradient by up to a quarter, or by 0.04 × 10²¹ V/m² where it is small.", "The remaining notes are on the crystal's structure and ground state.", "The Hg ions lie on a symmetry axis and, by a rough count from the net moment, may have their d level partly filled. Uniform strains that split it led to no clearly lower state, but no run started from a Jahn–Teller distortion that alternates from ion to ion. So r²SCAN could have missed a gap that needs such a distortion, or an order of the orbitals or charges.", "The ground state's Fermi level lies about 0.2 eV below a gap of about 4.4 eV, with 2 holes between them for every 15 atoms."]}, "run_times": {"this_property": ["r²SCAN single point with electric field gradients (15 atoms, 972 k-points, spin-polarised): 48 s on 16 vCPUs (Intel Xeon).", "r²SCAN single point with electric field gradients on a coarser k-mesh as a check (15 atoms, 448 k-points, spin-polarised): 1.9 min on 4 vCPUs (Intel Xeon).", "Together these used 21 vCPU-minutes."]}}